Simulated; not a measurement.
{"formula": "Rb3HoTm2O6", "space_group": "C2/m", "property": "effective masses", "method": {"name": "r²SCAN without spin–orbit coupling or phonons, as the bare bands' conductivity masses, averaged over each edge's carriers at 300 K", "program": "Our DFT code and BoltzTraP2 26.3.1", "known_error": "We have no test with 4f electrons in the core, and in our tests against HSE06 with spin–orbit coupling, r²SCAN's mean masses were 8% off for the electrons of 12 semiconductors and 13% off for the holes of nine, which were mostly too light."}, "notes": ["A carrier's mass is the harmonic mean over directions.", "The distance to the next band is the least at one k-point, among the states within 0.1 eV of the edge.", "Real 4f levels, which are left out, can lie within the gap, and then take the place of a band edge.", "Coordinates of k are in the reciprocal axes of the conventional cell.", "The remaining notes are on the crystal's structure and ground state.", "Ho and Tm are calculated as trivalent, with their 4f electrons held in the core, so those moments and levels are left out. Their PAW files are pslibrary's, regenerated with an added f projector that was set by agreement with VASP.", "Tm's empty 4f level may really lie below the conduction band, and narrow the gap.", "The gap in r²SCAN is usually too narrow, unless a real 4f level lies inside it."], "structure": {"cell": {"a": 5.936, "b": 10.281, "c": 6.785, "beta": 106.95}, "sites": [["Rb", "2a", 0, 0, 0], ["Rb", "4g", 0, 0.3332, 0], ["Ho", "2d", 0, 0.5, 0.5], ["Tm", "4h", 0, 0.1667, 0.5], ["O", "4i", 0.2216, 0, 0.6736], ["O", "8j", 0.226, 0.3319, 0.6737]], "relaxed_in": "r²SCAN", "starting_structure": "a calculated one from the Alexandria database"}, "values": {"electron_mass_mₑ": 0.57, "electron_masses_by_direction_mₑ": {"along b": 0.54, "along a": 0.54, "normal to the ab plane": 0.65}, "electron_density_of_states_mass_mₑ": 1.3, "effective_density_of_conduction_states_at_300_K_per_cm3": 3.7e+19, "conduction_bottom_at": "zone-boundary point k = (0, 1, 0)", "distance_to_the_next_conduction_band_eV": 0.95, "hole_mass_mₑ": 2.1, "hole_masses_by_direction_mₑ": {"along a": 1.7, "along b": 1.8, "normal to the ab plane": 3.4}, "hole_density_of_states_mass_mₑ": 6.8, "effective_density_of_valence_states_at_300_K_per_cm3": 4.4e+20, "valence_top_at": "Γ", "distance_to_the_next_valence_band_eV": 0.0}, "ground_state": {"method": "r²SCAN", "program": "our DFT code", "energy_above_hull_meV_per_atom": 1, "magnetic_order_without_4f_moments": "none"}, "notes_on_the_results": {"notes": ["Two bands meet at the valence top, to within 5 meV.", "The interpolation failed our checks on a uniform k-mesh of 294 points, so these masses are from one of 756, with any finer points near the band edges."]}, "run_times": {"this_property": ["Our DFT code, r²SCAN single point with band energies, 10 runs (12 atoms, 48 k-points): from 5 s (bands at 88 k-points) to 17 s (bands at 320 k-points) on 16 vCPUs, summing to 1.9 min.", "BoltzTraP2, band interpolation and Boltzmann transport (12 atoms, 8 bands, 584 irreducible k-points): 10 s on 4 vCPUs (AMD EPYC).", "BoltzTraP2, band interpolation and Boltzmann transport (12 atoms, 8 bands, 1,724 irreducible k-points): 29 s on 32 vCPUs (AMD EPYC).", "Together these used 47 vCPU-minutes."]}}